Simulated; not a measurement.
{"material": "Ru on CdSe(000-1)", "family": "semiconductors under one contact", "design": {"semiconductor": "CdSe", "face": "(000-1)", "contact": "Ru"}, "name": "Ru on CdSe(000-1)", "semiconductor": "CdSe", "semiconductor_face": "(000-1)", "contact": "Ru", "contact_structure": "hcp", "contact_space_group": "P6_3/mmc", "spin": "none, so any magnetic order is left out", "terminating_element": null, "segregated_element": null, "method": "Periodic cells of alternating semiconductor and contact, each with two interfaces and its own orientation of the contact, which takes the strain. The learned potential PET-MAD chose each cell's endings and arrangement. Our DFT code then relaxed all but the semiconductor's middle in r²SCAN (PAW, 480 eV). A barrier joins r²SCAN's Fermi level to the bulk's HSE06 band edges through the electrostatic potential in that middle, with spin–orbit coupling in the valence edge. It is the named face's, and the interface energy is the mean of that face's and the opposite one's. The interface energy is against the bulk semiconductor and the strained contact, whose strain energy is the learned potential's, at the chemical potentials given, which are in the middle of any range that is left free, and against the pure element for any added atoms. That with no reservoir has each cell at the potentials that favour it least, of those that the two crystals allow. A relaxation has settled once its forces are under 0.12 eV/Å and the next step promises under 0.03 eV, or once they are under 0.35 eV/Å and two steps have gained under 0.03 eV.", "check_against_measurements": {"summary": "The calculated electron barriers were compared with 84 published values, for cleanly laid metals and a few silicides on 16 semiconductors, and their difference between two semiconductors under one contact was 0.42 eV off (root mean square), or 0.38 eV without two partly finished cases. Diamond, SiC, GaN and ZnO were then set aside, as their barriers had been 0.6 to 1.2 eV off in separate checks of changing the contact, and on the other eleven it was 0.30 eV off, against 0.58 eV for predicting none, with barriers that were 0.16 eV too low on average, and nearly 0.4 eV on ZnS, ZnTe and CdTe. The difference between two contacts on one III–V crystal was worse than predicting none, and so was that between two nitrides or other such compounds on Si or Ge. On Ge, counting a later comparison, six of the seven contacts that were calculated under 0.35 eV measure 0.49 to 0.60. The ordered alloys, InAs, GaSb, AlSb, AlP, BP, BAs, BeTe, CdSe, the polar faces of CdS, compound contacts on any of these but Si and Ge, hole barriers, interface energies and the effect of changing the face are unchecked.", "properties": {"electron barrier": {"bar": "missed, with an error in a change of 0.42 eV, against a bar of 0.40 and 1.50 for predicting no change, once two partly finished cases are counted", "least_change_taken_as_resolved": "0.45 eV"}}, "failed": {"a barrier's change between two contacts on one III–V crystal": "an error in a change of 0.22 eV, against a bar of 0.40 and 0.17 for predicting no change", "a barrier's change between two nitrides or other such compounds on Si or Ge": "an error in a change of 0.36 eV, against a bar of 0.40 and 0.26 for predicting no change"}}, "notes": ["on this polar face the barrier is rough, as the potential's slope in the semiconductor's middle is followed in a straight line to the face", "every interface is clean and at 0 K; the search lets the outer 3 to 4 Å of each crystal mix, which for a reactive metal can take up most or all of the contact, as that may be only 11 Å thick", "the search is short and can miss the lowest arrangement, and the barriers have no image lowering or band bending", "the k-mesh is shifted to leave out the zone's centre, so states at a band's very edge aren't sampled; a negative barrier means that the Fermi level lies in the band, and its size is rough", "VASP supplied the band edges' small steps from the k-mesh to the true extrema, and the spin–orbit shift", "the search could add or remove outer atoms, so the element that meets the contact needn't be the one that usually ends this face"], "caution": "Some of these results are doubtful; see the notes after them.", "electron_barrier_eV": 0.25, "hole_barrier_eV": 1.16, "hse06_band_gap_eV": 1.41, "interface_energy_J_per_m2": 1.48, "interface_energy_with_no_reservoir_J_per_m2": 1.94, "values_are": "means over the cells", "cells_without_a_result": 0, "barrier_standard_error_eV": 0.16, "barrier_standard_error_is": "from these cells' scatter", "chemical_potentials_against_the_elements_eV": {"Cd": -0.76, "Se": -0.76, "Ru": 0.0}, "cells": [{"contact_face": "(0001)", "contact_strains_percent": [-2.4, -2.4], "area_angstrom2": 114.5, "formula": "Cd47Ru133Se56", "electron_barrier_eV": 0.41, "hole_barrier_eV": 1.01, "interface_energy_J_per_m2": 1.45, "rough_electron_barrier_at_the_opposite_face_eV": -0.58, "depth_of_the_deepest_atom_whose_bonding_differs_from_the_bulks_angstrom": 3.4, "k_mesh": [4, 4, 1], "largest_force_eV_per_angstrom": 0.092, "relaxation_settled": true, "thickest_mixed_layer_angstrom": 0.0, "contact_atoms": 133, "contact_atoms_over_3.6_angstrom_from_the_semiconductors": 95, "structure_from_the_learned_potential": {"lattice_angstrom": [[8.692, 7.528, 0.0], [-10.865, 3.764, 0.0], [6.02, 2.583, 41.021]], "species": ["Ru", "Ru", "Ru", "Ru", "Ru", "Ru", "Ru", "Ru", "Ru", "Ru", "Ru", "Ru", "Ru", "Ru", "Ru", "Ru", "Ru", "Ru", "Ru", "Ru", "Ru", "Ru", "Ru", "Ru", "Ru", "Ru", "Ru", "Ru", "Ru", "Ru", "Ru", "Ru", "Ru", "Ru", "Ru", "Ru", "Ru", "Ru", "Se", "Se", "Se", "Se", "Se", "Se", "Se", "Se", "Cd", "Cd", "Cd", "Cd", "Cd", "Cd", "Cd", "Se", "Se", "Se", "Se", "Se", "Se", "Se", "Cd", "Cd", "Cd", "Cd", "Cd", "Cd", "Cd", "Se", "Se", "Se", "Se", "Se", "Se", "Se", "Cd", "Cd", "Cd", "Cd", "Cd", "Cd", "Cd", "Se", "Se", "Se", "Se", "Se", "Se", "Se", "Cd", "Cd", "Cd", "Cd", "Cd", "Cd", "Cd", "Se", "Se", "Se", "Se", "Se", "Se", "Se", "Cd", "Cd", "Cd", "Cd", "Cd", "Cd", "Cd", "Se", "Se", "Se", "Se", "Se", "Se", "Se", "Cd", "Cd", "Cd", "Cd", "Cd", "Cd", "Cd", "Se", "Se", "Se", "Se", "Se", "Se", "Se", "Cd", "Cd", "Cd", "Cd", "Cd", "Se", "Se", "Se", "Se", "Se", "Se", "Ru", "Ru", "Ru", "Ru", "Ru", "Ru", "Ru", "Ru", "Ru", "Ru", "Ru", "Ru", "Ru", "Ru", "Ru", "Ru", "Ru", "Ru", "Ru", "Ru", "Ru", "Ru", "Ru", "Ru", "Ru", "Ru", "Ru", "Ru", "Ru", "Ru", "Ru", "Ru", "Ru", "Ru", "Ru", "Ru", "Ru", "Ru", "Ru", "Ru", "Ru", "Ru", "Ru", "Ru", "Ru", "Ru", "Ru", "Ru", "Ru", "Ru", "Ru", "Ru", "Ru", "Ru", "Ru", "Ru", "Ru", "Ru", "Ru", "Ru", "Ru", "Ru", "Ru", "Ru", "Ru", "Ru", "Ru", "Ru", "Ru", "Ru", "Ru", "Ru", "Ru", "Ru", "Ru", "Ru", "Ru", "Ru", "Ru", "Ru", "Ru", "Ru", "Ru", "Ru", "Ru", "Ru", "Ru", "Ru", "Ru", "Ru", "Ru", "Ru", "Ru", "Ru", "Ru"], "cartesian_positions_angstrom": [[-2.498, 6.612, -16.017], [-4.996, 5.809, -16.008], [7.018, 7.173, -15.994], [-10.041, 4.201, -15.992], [0.578, 9.967, -15.979], [-1.125, 2.262, -15.997], [-3.663, 1.454, -15.976], [0.009, 7.406, -15.972], [1.972, 5.612, -15.964], [4.459, 6.404, -15.962], [-0.556, 4.812, -15.98], [-7.536, 5.021, -15.973], [-5.577, 3.225, -15.967], [-4.43, 8.393, -15.959], [-3.066, 4.032, -15.973], [1.411, 3.046, -15.952], [3.891, 3.839, -15.945], [2.576, 8.182, -15.922], [-1.931, 9.198, -15.85], [-0.664, 0.801, -13.969], [5.52, 7.534, -13.947], [0.466, 5.936, -13.933], [1.037, 8.518, -13.925], [-7.077, 3.565, -13.926], [-6.497, 6.135, -13.924], [-3.969, 6.906, -13.917], [-2.592, 2.58, -13.914], [4.944, 4.938, -13.893], [1.859, 1.563, -13.904], [-4.548, 4.388, -13.908], [-0.115, 3.356, -13.906], [-2.036, 5.164, -13.896], [-1.442, 7.68, -13.855], [3.013, 6.728, -13.686], [2.422, 4.119, -13.683], [-5.099, 1.788, -13.659], [-3.438, 9.523, -13.642], [-0.862, 10.303, -13.615], [-5.671, 3.461, -11.924], [-1.62, 3.696, -11.919], [-4.556, 8.147, -11.908], [4.328, 7.795, -11.882], [8.39, 7.255, -11.879], [1.725, 5.651, -11.879], [2.931, 2.477, -11.879], [-0.239, 8.593, -11.869], [2.165, 3.772, -9.515], [-6.5, 3.795, -9.309], [0.025, 7.531, -9.317], [-2.15, 3.802, -9.276], [-4.376, 7.594, -9.234], [-10.837, 3.741, -9.165], [4.343, 7.549, -9.158], [-8.672, 5.036, -8.457], [4.281, 5.024, -8.447], [-4.322, 5.067, -8.473], [-2.163, 8.751, -8.413], [-2.154, 1.284, -8.437], [0.05, 5.033, -8.466], [2.16, 8.821, -8.432], [-8.692, 5.018, -5.757], [4.346, 5.018, -5.757], [-4.346, 5.018, -5.757], [-2.173, 8.782, -5.757], [-2.173, 1.255, -5.757], [0.0, 5.018, -5.757], [2.173, 8.782, -5.757], [-6.519, 3.764, -4.877], [-4.346, 7.528, -4.877], [-2.173, 3.764, -4.877], [0.0, 7.528, -4.877], [0.0, 0.0, -4.877], [2.173, 3.764, -4.877], [4.346, 7.528, -4.877], [-6.519, 3.764, -2.212], [-4.346, 7.528, -2.212], [-2.173, 3.764, -2.212], [0.0, 7.528, -2.212], [0.0, 0.0, -2.212], [2.173, 3.764, -2.212], [4.346, 7.528, -2.212], [-8.692, 5.018, -1.332], [4.346, 5.018, -1.332], [-4.346, 5.018, -1.332], [-2.173, 8.782, -1.332], [-2.173, 1.255, -1.332], [0.0, 5.018, -1.332], [2.173, 8.782, -1.332], [-8.692, 5.018, 1.332], [4.346, 5.018, 1.332], [-4.346, 5.018, 1.332], [-2.173, 8.782, 1.332], [-2.173, 1.255, 1.332], [0.0, 5.018, 1.332], [2.173, 8.782, 1.332], [-6.519, 3.764, 2.212], [-4.346, 7.528, 2.212], [-2.173, 3.764, 2.212], [0.0, 7.528, 2.212], [0.0, 0.0, 2.212], [2.173, 3.764, 2.212], [4.346, 7.528, 2.212], [-6.519, 3.764, 4.877], [-4.346, 7.528, 4.877], [-2.173, 3.764, 4.877], [0.0, 7.528, 4.877], [0.0, 0.0, 4.877], [2.173, 3.764, 4.877], [4.346, 7.528, 4.877], [-8.692, 5.018, 5.757], [4.346, 5.018, 5.757], [-4.346, 5.018, 5.757], [-2.173, 8.782, 5.757], [-2.173, 1.255, 5.757], [0.0, 5.018, 5.757], [2.173, 8.782, 5.757], [-8.764, 5.089, 8.439], [4.466, 5.028, 8.447], [-4.313, 4.831, 8.41], [-2.038, 8.726, 8.427], [-2.16, 1.408, 8.346], [-0.17, 5.106, 8.414], [2.069, 8.635, 8.407], [-2.189, 3.747, 9.462], [-0.004, 7.493, 9.507], [2.166, 3.906, 9.229], [4.425, 7.579, 9.277], [-4.238, 7.389, 9.253], [-6.648, 3.674, 9.253], [-0.075, 0.031, 9.289], [-7.205, 3.148, 11.75], [-3.669, 6.871, 11.755], [5.122, 8.169, 11.766], [2.111, 4.513, 11.754], [-0.758, 0.585, 11.784], [2.333, 7.972, 12.293], [-8.982, 5.304, 12.294], [-1.834, 9.055, 12.305], [-4.525, 4.175, 12.307], [4.912, 4.9, 12.305], [-0.68, 4.754, 12.324], [-2.195, 1.004, 14.23], [-6.07, 4.57, 14.26], [-8.586, 3.774, 14.263], [-3.557, 5.369, 14.261], [-2.429, 10.493, 14.268], [0.317, 1.79, 14.263], [-5.511, 7.147, 14.265], [3.398, 5.161, 14.271], [-2.969, 7.94, 14.273], [0.881, 4.385, 14.28], [-4.112, 2.758, 14.278], [-1.608, 3.558, 14.284], [2.022, 9.502, 14.283], [3.96, 7.748, 14.284], [5.929, 5.98, 14.286], [2.853, 2.596, 14.304], [-1.049, 6.153, 14.312], [-0.475, 8.725, 14.331], [1.456, 6.941, 14.334], [-2.082, 5.027, 16.364], [-4.598, 4.232, 16.359], [-0.142, 3.237, 16.363], [4.907, 4.829, 16.362], [-0.929, 10.185, 16.373], [-9.055, 5.231, 16.369], [-7.114, 3.452, 16.375], [-3.451, 9.394, 16.372], [5.476, 7.418, 16.374], [-0.715, 0.679, 16.376], [3.527, 9.188, 16.374], [-6.53, 6.02, 16.379], [-4.023, 6.807, 16.378], [2.949, 6.604, 16.386], [-2.654, 2.434, 16.395], [2.386, 4.042, 16.398], [0.421, 5.807, 16.4], [-1.513, 7.619, 16.404], [1.024, 8.392, 16.407], [5.925, 5.953, 18.553], [-3.0, 7.933, 18.566], [-2.422, 10.511, 18.558], [0.326, 1.791, 18.558], [-0.476, 8.73, 18.566], [-8.599, 3.776, 18.558], [2.84, 2.58, 18.566], [1.464, 6.936, 18.566], [2.04, 9.525, 18.569], [-6.078, 4.566, 18.562], [-5.51, 7.142, 18.565], [3.416, 5.159, 18.558], [3.983, 7.736, 18.558], [-4.138, 2.786, 18.558], [-3.565, 5.354, 18.553], [-2.192, 1.0, 18.567], [-1.622, 3.575, 18.562], [-1.057, 6.152, 18.565], [0.894, 4.361, 18.568], [4.9, 4.83, 20.713], [-4.021, 6.806, 20.718], [-3.45, 9.388, 20.711], [-0.705, 0.67, 20.717], [-1.509, 7.603, 20.724], [-0.936, 10.183, 20.719], [-9.058, 5.225, 20.727], [0.434, 5.816, 20.715], [1.008, 8.395, 20.715], [-7.113, 3.449, 20.716], [-6.539, 6.015, 20.72], [2.381, 4.035, 20.718], [2.953, 6.611, 20.713], [3.528, 9.19, 20.716], [-4.596, 4.236, 20.714], [5.47, 7.405, 20.715], [-2.651, 2.454, 20.726], [-2.082, 5.026, 20.722], [-0.136, 3.242, 20.715], [5.935, 5.952, 22.86], [-3.0, 7.934, 22.874], [-2.422, 10.512, 22.88], [0.317, 1.792, 22.887], [-0.482, 8.731, 22.863], [-8.597, 3.772, 22.885], [2.842, 2.582, 22.879], [1.464, 6.935, 22.863], [2.035, 9.524, 22.856], [-6.07, 4.553, 22.885], [-5.51, 7.14, 22.867], [3.406, 5.156, 22.861], [3.983, 7.733, 22.859], [-4.137, 2.797, 22.875], [-3.57, 5.345, 22.882], [-2.191, 0.999, 22.877], [-1.609, 3.574, 22.88], [-1.05, 6.148, 22.878], [0.89, 4.365, 22.876]]}, "structure_relaxed_in_r2scan": {"lattice_angstrom": [[8.692, 7.528, 0.0], [-10.865, 3.764, 0.0], [6.017, 2.581, 41.007]], "species": ["Ru", "Ru", "Ru", "Ru", "Ru", "Ru", "Ru", "Ru", "Ru", "Ru", "Ru", "Ru", "Ru", "Ru", "Ru", "Ru", "Ru", "Ru", "Ru", "Ru", "Ru", "Ru", "Ru", "Ru", "Ru", "Ru", "Ru", "Ru", "Ru", "Ru", "Ru", "Ru", "Ru", "Ru", "Ru", "Ru", "Ru", "Ru", "Se", "Se", "Se", "Se", "Se", "Se", "Se", "Se", "Cd", "Cd", "Cd", "Cd", "Cd", "Cd", "Cd", "Se", "Se", "Se", "Se", "Se", "Se", "Se", "Cd", "Cd", "Cd", "Cd", "Cd", "Cd", "Cd", "Se", "Se", "Se", "Se", "Se", "Se", "Se", "Cd", "Cd", "Cd", "Cd", "Cd", "Cd", "Cd", "Se", "Se", "Se", "Se", "Se", "Se", "Se", "Cd", "Cd", "Cd", "Cd", "Cd", "Cd", "Cd", "Se", "Se", "Se", "Se", "Se", "Se", "Se", "Cd", "Cd", "Cd", "Cd", "Cd", "Cd", "Cd", "Se", "Se", "Se", "Se", "Se", "Se", "Se", "Cd", "Cd", "Cd", "Cd", "Cd", "Cd", "Cd", "Se", "Se", "Se", "Se", "Se", "Se", "Se", "Cd", "Cd", "Cd", "Cd", "Cd", "Se", "Se", "Se", "Se", "Se", "Se", "Ru", "Ru", "Ru", "Ru", "Ru", "Ru", "Ru", "Ru", "Ru", "Ru", "Ru", "Ru", "Ru", "Ru", "Ru", "Ru", "Ru", "Ru", "Ru", "Ru", "Ru", "Ru", "Ru", "Ru", "Ru", "Ru", "Ru", "Ru", "Ru", "Ru", "Ru", "Ru", "Ru", "Ru", "Ru", "Ru", "Ru", "Ru", "Ru", "Ru", "Ru", "Ru", "Ru", "Ru", "Ru", "Ru", "Ru", "Ru", "Ru", "Ru", "Ru", "Ru", "Ru", "Ru", "Ru", "Ru", "Ru", "Ru", "Ru", "Ru", "Ru", "Ru", "Ru", "Ru", "Ru", "Ru", "Ru", "Ru", "Ru", "Ru", "Ru", "Ru", "Ru", "Ru", "Ru", "Ru", "Ru", "Ru", "Ru", "Ru", "Ru", "Ru", "Ru", "Ru", "Ru", "Ru", "Ru", "Ru", "Ru", "Ru", "Ru", "Ru", "Ru", "Ru", "Ru"], "cartesian_positions_angstrom": [[-2.49, 6.62, -15.997], [-4.988, 5.816, -15.997], [7.011, 7.182, -15.987], [-10.036, 4.216, -15.994], [0.596, 9.972, -15.99], [-1.12, 2.25, -15.999], [-3.65, 1.464, -15.98], [0.019, 7.397, -15.976], [1.964, 5.62, -16.004], [4.47, 6.392, -15.945], [-0.538, 4.826, -15.986], [-7.539, 5.003, -15.979], [-5.579, 3.243, -15.99], [-4.433, 8.382, -15.971], [-3.069, 4.03, -15.976], [1.419, 3.047, -15.946], [3.898, 3.851, -15.948], [2.58, 8.192, -15.915], [-1.93, 9.204, -15.861], [-0.657, 0.786, -13.966], [5.519, 7.543, -13.953], [0.468, 5.934, -13.94], [1.037, 8.514, -13.936], [-7.065, 3.565, -13.925], [-6.502, 6.131, -13.944], [-3.96, 6.905, -13.915], [-2.576, 2.588, -13.92], [4.952, 4.936, -13.888], [1.877, 1.561, -13.901], [-4.552, 4.385, -13.905], [-0.12, 3.354, -13.918], [-2.02, 5.151, -13.9], [-1.418, 7.688, -13.869], [3.022, 6.739, -13.68], [2.436, 4.102, -13.673], [-5.095, 1.79, -13.634], [-3.449, 9.538, -13.62], [-0.855, 10.298, -13.572], [-5.68, 3.486, -11.912], [-1.609, 3.693, -11.918], [-4.555, 8.112, -11.902], [4.337, 7.79, -11.879], [8.374, 7.266, -11.867], [1.717, 5.644, -11.894], [2.927, 2.478, -11.867], [-0.234, 8.582, -11.861], [2.154, 3.787, -9.535], [-6.53, 3.782, -9.315], [0.012, 7.515, -9.313], [-2.177, 3.805, -9.283], [-4.373, 7.58, -9.241], [-10.84, 3.743, -9.156], [4.33, 7.535, -9.148], [-8.681, 5.045, -8.439], [4.279, 5.012, -8.433], [-4.345, 5.057, -8.455], [-2.167, 8.751, -8.402], [-2.166, 1.283, -8.428], [0.032, 5.023, -8.452], [2.148, 8.811, -8.423], [-8.692, 5.018, -5.757], [4.346, 5.018, -5.757], [-4.346, 5.018, -5.757], [-2.173, 8.782, -5.757], [-2.173, 1.255, -5.757], [0.0, 5.018, -5.757], [2.173, 8.782, -5.757], [-6.519, 3.764, -4.877], [-4.346, 7.528, -4.877], [-2.173, 3.764, -4.877], [0.0, 7.528, -4.877], [0.0, 0.0, -4.877], [2.173, 3.764, -4.877], [4.346, 7.528, -4.877], [-6.519, 3.764, -2.212], [-4.346, 7.528, -2.212], [-2.173, 3.764, -2.212], [0.0, 7.528, -2.212], [0.0, 0.0, -2.212], [2.173, 3.764, -2.212], [4.346, 7.528, -2.212], [-8.692, 5.018, -1.332], [4.346, 5.018, -1.332], [-4.346, 5.018, -1.332], [-2.173, 8.782, -1.332], [-2.173, 1.255, -1.332], [0.0, 5.018, -1.332], [2.173, 8.782, -1.332], [-8.692, 5.018, 1.332], [4.346, 5.018, 1.332], [-4.346, 5.018, 1.332], [-2.173, 8.782, 1.332], [-2.173, 1.255, 1.332], [0.0, 5.018, 1.332], [2.173, 8.782, 1.332], [-6.519, 3.764, 2.212], [-4.346, 7.528, 2.212], [-2.173, 3.764, 2.212], [0.0, 7.528, 2.212], [0.0, 0.0, 2.212], [2.173, 3.764, 2.212], [4.346, 7.528, 2.212], [-6.519, 3.764, 4.877], [-4.346, 7.528, 4.877], [-2.173, 3.764, 4.877], [0.0, 7.528, 4.877], [0.0, 0.0, 4.877], [2.173, 3.764, 4.877], [4.346, 7.528, 4.877], [-8.692, 5.018, 5.757], [4.346, 5.018, 5.757], [-4.346, 5.018, 5.757], [-2.173, 8.782, 5.757], [-2.173, 1.255, 5.757], [0.0, 5.018, 5.757], [2.173, 8.782, 5.757], [-8.77, 5.095, 8.459], [4.466, 5.038, 8.468], [-4.328, 4.834, 8.423], [-2.049, 8.733, 8.442], [-2.159, 1.385, 8.354], [-0.17, 5.109, 8.425], [2.073, 8.637, 8.418], [-2.191, 3.743, 9.424], [-0.007, 7.501, 9.489], [2.166, 3.913, 9.234], [4.419, 7.591, 9.285], [-4.247, 7.388, 9.26], [-6.655, 3.676, 9.256], [-0.072, 0.026, 9.296], [-7.201, 3.162, 11.782], [-3.691, 6.869, 11.788], [5.122, 8.255, 11.789], [2.114, 4.494, 11.788], [-0.769, 0.59, 11.816], [2.343, 7.985, 12.308], [-8.981, 5.302, 12.283], [-1.863, 9.053, 12.323], [-4.513, 4.167, 12.295], [4.901, 4.905, 12.294], [-0.677, 4.732, 12.33], [-2.19, 1.002, 14.229], [-6.059, 4.568, 14.271], [-8.583, 3.778, 14.26], [-3.567, 5.362, 14.265], [-2.422, 10.474, 14.317], [0.33, 1.782, 14.271], [-5.517, 7.157, 14.273], [3.403, 5.155, 14.271], [-2.966, 7.943, 14.305], [0.867, 4.387, 14.307], [-4.114, 2.774, 14.281], [-1.593, 3.568, 14.304], [2.023, 9.494, 14.308], [3.951, 7.753, 14.314], [5.919, 5.967, 14.283], [2.845, 2.584, 14.31], [-1.044, 6.14, 14.304], [-0.48, 8.723, 14.318], [1.463, 6.946, 14.335], [-2.09, 5.031, 16.365], [-4.59, 4.225, 16.371], [-0.126, 3.23, 16.379], [4.906, 4.839, 16.379], [-0.917, 10.184, 16.38], [-9.06, 5.227, 16.382], [-7.113, 3.452, 16.382], [-3.461, 9.385, 16.39], [5.486, 7.404, 16.381], [-0.714, 0.683, 16.374], [3.53, 9.195, 16.391], [-6.531, 6.018, 16.378], [-4.027, 6.798, 16.383], [2.953, 6.598, 16.386], [-2.659, 2.436, 16.396], [2.386, 4.035, 16.405], [0.426, 5.817, 16.402], [-1.503, 7.609, 16.405], [1.012, 8.39, 16.415], [5.924, 5.954, 18.538], [-2.999, 7.921, 18.539], [-2.423, 10.508, 18.556], [0.325, 1.788, 18.547], [-0.479, 8.728, 18.54], [-8.592, 3.778, 18.53], [2.839, 2.58, 18.54], [1.467, 6.939, 18.539], [2.035, 9.527, 18.546], [-6.08, 4.568, 18.559], [-5.51, 7.138, 18.548], [3.415, 5.155, 18.536], [3.991, 7.737, 18.546], [-4.136, 2.785, 18.537], [-3.566, 5.356, 18.544], [-2.191, 1.0, 18.521], [-1.618, 3.572, 18.534], [-1.057, 6.146, 18.538], [0.9, 4.363, 18.563], [4.904, 4.83, 20.714], [-4.022, 6.806, 20.707], [-3.444, 9.384, 20.705], [-0.703, 0.671, 20.689], [-1.505, 7.603, 20.724], [-0.931, 10.179, 20.721], [-9.054, 5.227, 20.749], [0.445, 5.821, 20.696], [1.011, 8.394, 20.707], [-7.108, 3.445, 20.698], [-6.538, 6.016, 20.719], [2.384, 4.034, 20.714], [2.956, 6.617, 20.707], [3.53, 9.185, 20.719], [-4.596, 4.238, 20.713], [5.475, 7.406, 20.71], [-2.647, 2.452, 20.716], [-2.08, 5.026, 20.713], [-0.133, 3.241, 20.713], [5.931, 5.952, 22.858], [-2.998, 7.933, 22.88], [-2.422, 10.507, 22.886], [0.32, 1.793, 22.898], [-0.481, 8.733, 22.868], [-8.598, 3.776, 22.866], [2.832, 2.586, 22.885], [1.466, 6.943, 22.871], [2.037, 9.522, 22.868], [-6.076, 4.557, 22.904], [-5.513, 7.139, 22.879], [3.406, 5.158, 22.853], [3.984, 7.739, 22.886], [-4.137, 2.791, 22.866], [-3.568, 5.351, 22.903], [-2.188, 1.001, 22.878], [-1.619, 3.576, 22.856], [-1.05, 6.144, 22.866], [0.89, 4.366, 22.891]]}}, {"contact_face": "(0001)", "contact_strains_percent": [-2.4, -2.4], "area_angstrom2": 114.5, "formula": "Cd48Ru152Se56", "electron_barrier_eV": 0.09, "hole_barrier_eV": 1.32, "interface_energy_J_per_m2": 1.51, "rough_electron_barrier_at_the_opposite_face_eV": -0.5, "depth_of_the_deepest_atom_whose_bonding_differs_from_the_bulks_angstrom": 3.4, "k_mesh": [4, 4, 1], "largest_force_eV_per_angstrom": 0.087, "relaxation_settled": true, "thickest_mixed_layer_angstrom": 0.0, "contact_atoms": 152, "contact_atoms_over_3.6_angstrom_from_the_semiconductors": 114, "structure_from_the_learned_potential": {"lattice_angstrom": [[8.692, 7.528, 0.0], [-10.865, 3.764, 0.0], [-1.565, 4.939, 43.303]], "species": ["Ru", "Ru", "Ru", "Ru", "Ru", "Ru", "Ru", "Ru", "Ru", "Ru", "Ru", "Ru", "Ru", "Ru", "Ru", "Ru", "Ru", "Ru", "Ru", "Ru", "Ru", "Ru", "Ru", "Ru", "Ru", "Ru", "Ru", "Ru", "Ru", "Ru", "Ru", "Ru", "Ru", "Ru", "Ru", "Ru", "Ru", "Ru", "Se", "Se", "Se", "Se", "Se", "Se", "Se", "Se", "Cd", "Cd", "Cd", "Cd", "Cd", "Cd", "Cd", "Se", "Se", "Se", "Se", "Se", "Se", "Se", "Cd", "Cd", "Cd", "Cd", "Cd", "Cd", "Cd", "Se", "Se", "Se", "Se", "Se", "Se", "Se", "Cd", "Cd", "Cd", "Cd", "Cd", "Cd", "Cd", "Se", "Se", "Se", "Se", "Se", "Se", "Se", "Cd", "Cd", "Cd", "Cd", "Cd", "Cd", "Cd", "Se", "Se", "Se", "Se", "Se", "Se", "Se", "Cd", "Cd", "Cd", "Cd", "Cd", "Cd", "Cd", "Se", "Se", "Se", "Se", "Se", "Se", "Se", "Cd", "Cd", "Cd", "Cd", "Cd", "Cd", "Cd", "Se", "Se", "Se", "Se", "Se", "Se", "Se", "Cd", "Cd", "Cd", "Cd", "Cd", "Cd", "Se", "Se", "Se", "Se", "Se", "Se", "Ru", "Ru", "Ru", "Ru", "Ru", "Ru", "Ru", "Ru", "Ru", "Ru", "Ru", "Ru", "Ru", "Ru", "Ru", "Ru", "Ru", "Ru", "Ru", "Ru", "Ru", "Ru", "Ru", "Ru", "Ru", "Ru", "Ru", "Ru", "Ru", "Ru", "Ru", "Ru", "Ru", "Ru", "Ru", "Ru", "Ru", "Ru", "Ru", "Ru", "Ru", "Ru", "Ru", "Ru", "Ru", "Ru", "Ru", "Ru", "Ru", "Ru", "Ru", "Ru", "Ru", "Ru", "Ru", "Ru", "Ru", "Ru", "Ru", "Ru", "Ru", "Ru", "Ru", "Ru", "Ru", "Ru", "Ru", "Ru", "Ru", "Ru", "Ru", "Ru", "Ru", "Ru", "Ru", "Ru", "Ru", "Ru", "Ru", "Ru", "Ru", "Ru", "Ru", "Ru", "Ru", "Ru", "Ru", "Ru", "Ru", "Ru", "Ru", "Ru", "Ru", "Ru", "Ru", "Ru", "Ru", "Ru", "Ru", "Ru", "Ru", "Ru", "Ru", "Ru", "Ru", "Ru", "Ru", "Ru", "Ru", "Ru", "Ru", "Ru", "Ru", "Ru"], "cartesian_positions_angstrom": [[-2.72, 6.706, -16.084], [0.24, 2.348, -16.077], [-5.372, 6.516, -16.026], [-0.101, 6.906, -16.02], [5.157, 7.29, -15.993], [-4.239, 8.888, -16.01], [-6.507, 4.134, -16.006], [1.398, 4.725, -16.011], [7.798, 7.501, -16.02], [2.881, 2.556, -16.006], [-2.386, 2.159, -16.011], [-1.585, 9.094, -16.017], [-9.138, 3.937, -16.012], [-3.864, 4.331, -16.01], [-1.241, 4.521, -16.012], [2.534, 7.124, -15.948], [-5.042, 1.936, -15.953], [1.067, 9.268, -15.949], [4.039, 4.913, -15.883], [-4.074, 7.343, -13.999], [6.447, 8.181, -13.967], [-1.505, 7.57, -13.982], [-5.235, 4.998, -13.964], [1.48, 3.193, -13.963], [-7.892, 4.799, -13.949], [0.014, 5.377, -13.957], [-3.736, 2.836, -13.935], [-2.936, 9.754, -13.949], [0.354, 0.847, -13.944], [-2.624, 5.192, -13.951], [-0.356, 9.968, -13.931], [-1.116, 3.006, -13.931], [2.613, 5.565, -13.889], [3.796, 7.966, -13.759], [1.131, 7.756, -13.742], [-6.384, 2.627, -13.737], [5.337, 5.764, -13.695], [-6.748, 7.171, -13.661], [-6.518, 4.36, -11.97], [-0.368, 6.813, -11.968], [-2.478, 3.692, -11.956], [-1.733, 10.658, -11.942], [2.442, 4.062, -11.919], [5.374, 7.439, -11.918], [-5.091, 7.823, -11.913], [2.393, 8.609, -11.885], [0.006, -0.055, -9.334], [0.034, 7.494, -9.341], [4.377, 7.617, -9.323], [-6.519, 3.78, -9.285], [-2.166, 3.786, -9.286], [2.21, 3.753, -9.219], [-4.394, 7.569, -9.22], [-8.711, 5.006, -8.457], [4.327, 5.112, -8.42], [-4.347, 5.046, -8.454], [-2.156, 8.729, -8.46], [-2.109, 1.272, -8.451], [0.017, 4.995, -8.442], [2.168, 8.798, -8.444], [-8.692, 5.018, -5.757], [4.346, 5.018, -5.757], [-4.346, 5.018, -5.757], [-2.173, 8.782, -5.757], [-2.173, 1.255, -5.757], [0.0, 5.018, -5.757], [2.173, 8.782, -5.757], [-6.519, 3.764, -4.877], [-4.346, 7.528, -4.877], [-2.173, 3.764, -4.877], [0.0, 7.528, -4.877], [0.0, 0.0, -4.877], [2.173, 3.764, -4.877], [4.346, 7.528, -4.877], [-6.519, 3.764, -2.212], [-4.346, 7.528, -2.212], [-2.173, 3.764, -2.212], [0.0, 7.528, -2.212], [0.0, 0.0, -2.212], [2.173, 3.764, -2.212], [4.346, 7.528, -2.212], [-8.692, 5.018, -1.332], [4.346, 5.018, -1.332], [-4.346, 5.018, -1.332], [-2.173, 8.782, -1.332], [-2.173, 1.255, -1.332], [0.0, 5.018, -1.332], [2.173, 8.782, -1.332], [-8.692, 5.018, 1.332], [4.346, 5.018, 1.332], [-4.346, 5.018, 1.332], [-2.173, 8.782, 1.332], [-2.173, 1.255, 1.332], [0.0, 5.018, 1.332], [2.173, 8.782, 1.332], [-6.519, 3.764, 2.212], [-4.346, 7.528, 2.212], [-2.173, 3.764, 2.212], [0.0, 7.528, 2.212], [0.0, 0.0, 2.212], [2.173, 3.764, 2.212], [4.346, 7.528, 2.212], [-6.519, 3.764, 4.877], [-4.346, 7.528, 4.877], [-2.173, 3.764, 4.877], [0.0, 7.528, 4.877], [0.0, 0.0, 4.877], [2.173, 3.764, 4.877], [4.346, 7.528, 4.877], [-8.692, 5.018, 5.757], [4.346, 5.018, 5.757], [-4.346, 5.018, 5.757], [-2.173, 8.782, 5.757], [-2.173, 1.255, 5.757], [0.0, 5.018, 5.757], [2.173, 8.782, 5.757], [-8.699, 5.023, 8.441], [4.285, 5.011, 8.41], [-4.254, 5.007, 8.425], [-2.11, 8.747, 8.397], [-2.156, 1.439, 8.376], [-0.116, 4.954, 8.341], [2.202, 8.758, 8.456], [-2.172, 3.818, 9.451], [8.631, 7.521, 9.249], [0.036, 7.436, 9.311], [4.45, 7.517, 9.278], [2.071, 3.768, 9.315], [-4.339, 7.603, 9.285], [-6.487, 3.777, 9.341], [1.099, 4.002, 11.825], [8.076, 7.473, 11.799], [-4.056, 8.269, 11.809], [5.014, 7.175, 11.815], [-0.092, 6.471, 11.834], [-6.302, 3.83, 11.936], [3.99, 4.481, 12.34], [-1.236, 8.898, 12.342], [-2.287, 2.202, 12.36], [-9.042, 5.11, 12.398], [-3.772, 5.493, 12.411], [2.478, 8.354, 12.407], [6.56, 7.912, 14.229], [5.411, 5.5, 14.277], [-2.804, 9.463, 14.29], [0.167, 5.107, 14.31], [-5.098, 4.709, 14.36], [-6.244, 2.34, 14.377], [-3.951, 7.073, 14.359], [-1.306, 7.3, 14.368], [-7.712, 4.511, 14.392], [3.917, 7.693, 14.369], [2.782, 5.289, 14.376], [0.518, 0.554, 14.378], [-0.98, 2.762, 14.381], [1.646, 2.914, 14.393], [1.308, 7.473, 14.392], [-2.441, 4.919, 14.405], [-6.584, 6.887, 14.405], [-3.613, 2.544, 14.41], [-0.171, 9.675, 14.43], [6.679, 6.37, 16.413], [-0.875, 1.204, 16.432], [4.064, 6.164, 16.433], [-5.318, 7.763, 16.436], [5.206, 8.532, 16.436], [-2.703, 7.96, 16.439], [2.91, 3.793, 16.453], [-1.569, 10.324, 16.449], [-2.34, 3.388, 16.46], [-0.067, 8.142, 16.464], [-1.188, 5.768, 16.471], [1.406, 5.963, 16.479], [0.291, 3.608, 16.481], [-3.831, 5.566, 16.484], [-4.999, 3.203, 16.495], [-6.459, 5.36, 16.498], [-7.593, 3.009, 16.504], [2.563, 8.346, 16.496], [-9.095, 5.173, 16.502], [2.799, 5.31, 18.644], [3.945, 7.683, 18.634], [5.429, 5.509, 18.632], [6.57, 7.882, 18.633], [-0.975, 2.73, 18.642], [-3.952, 7.095, 18.633], [-2.814, 9.47, 18.634], [0.503, 0.553, 18.638], [1.656, 2.934, 18.652], [-1.325, 7.292, 18.646], [-0.181, 9.669, 18.655], [-7.726, 4.52, 18.669], [-6.579, 6.898, 18.652], [0.166, 5.111, 18.661], [1.307, 7.488, 18.65], [-6.238, 2.334, 18.667], [-5.091, 4.716, 18.663], [-3.608, 2.531, 18.649], [-2.463, 4.911, 18.646], [4.056, 6.166, 20.795], [5.198, 8.543, 20.796], [6.684, 6.364, 20.789], [-0.863, 1.213, 20.796], [0.282, 3.589, 20.805], [-2.695, 7.95, 20.793], [-1.549, 10.327, 20.795], [-9.098, 5.176, 20.811], [2.913, 3.79, 20.804], [-0.062, 8.149, 20.801], [-7.611, 2.997, 20.814], [-6.467, 5.377, 20.816], [-5.324, 7.752, 20.796], [1.428, 5.968, 20.805], [2.57, 8.344, 20.807], [-4.979, 3.195, 20.812], [-3.836, 5.574, 20.805], [-2.349, 3.392, 20.795], [-1.206, 5.77, 20.802], [2.799, 5.305, 22.967], [3.938, 7.684, 22.962], [5.426, 5.504, 22.958], [6.57, 7.884, 22.949], [-0.977, 2.736, 22.959], [-3.955, 7.091, 22.96], [-2.805, 9.47, 22.949], [0.514, 0.554, 22.96], [1.657, 2.929, 22.971], [-1.32, 7.29, 22.952], [-0.173, 9.671, 22.972], [-7.724, 4.516, 22.982], [-6.584, 6.892, 22.972], [0.17, 5.108, 22.961], [1.314, 7.488, 22.962], [-6.239, 2.338, 22.974], [-5.097, 4.713, 22.971], [-3.611, 2.536, 22.964], [-2.468, 4.911, 22.96], [4.056, 6.166, 25.116], [5.194, 8.545, 25.104], [6.688, 6.356, 25.088], [-0.853, 1.219, 25.093], [0.293, 3.587, 25.117], [-2.699, 7.95, 25.093], [-1.547, 10.324, 25.113], [-9.093, 5.175, 25.142], [2.91, 3.788, 25.142], [-0.056, 8.149, 25.105], [-7.596, 3.002, 25.147], [-6.466, 5.374, 25.148], [-5.333, 7.747, 25.118], [1.427, 5.97, 25.118], [2.565, 8.357, 25.129], [-4.992, 3.194, 25.14], [-3.84, 5.57, 25.122], [-2.352, 3.388, 25.11], [-1.205, 5.762, 25.094]]}, "structure_relaxed_in_r2scan": {"lattice_angstrom": [[8.692, 7.528, 0.0], [-10.865, 3.764, 0.0], [-1.568, 4.937, 43.294]], "species": ["Ru", "Ru", "Ru", "Ru", "Ru", "Ru", "Ru", "Ru", "Ru", "Ru", "Ru", "Ru", "Ru", "Ru", "Ru", "Ru", "Ru", "Ru", "Ru", "Ru", "Ru", "Ru", "Ru", "Ru", "Ru", "Ru", "Ru", "Ru", "Ru", "Ru", "Ru", "Ru", "Ru", "Ru", "Ru", "Ru", "Ru", "Ru", "Se", "Se", "Se", "Se", "Se", "Se", "Se", "Se", "Cd", "Cd", "Cd", "Cd", "Cd", "Cd", "Cd", "Se", "Se", "Se", "Se", "Se", "Se", "Se", "Cd", "Cd", "Cd", "Cd", "Cd", "Cd", "Cd", "Se", "Se", "Se", "Se", "Se", "Se", "Se", "Cd", "Cd", "Cd", "Cd", "Cd", "Cd", "Cd", "Se", "Se", "Se", "Se", "Se", "Se", "Se", "Cd", "Cd", "Cd", "Cd", "Cd", "Cd", "Cd", "Se", "Se", "Se", "Se", "Se", "Se", "Se", "Cd", "Cd", "Cd", "Cd", "Cd", "Cd", "Cd", "Se", "Se", "Se", "Se", "Se", "Se", "Se", "Cd", "Cd", "Cd", "Cd", "Cd", "Cd", "Cd", "Se", "Se", "Se", "Se", "Se", "Se", "Se", "Cd", "Cd", "Cd", "Cd", "Cd", "Cd", "Se", "Se", "Se", "Se", "Se", "Se", "Ru", "Ru", "Ru", "Ru", "Ru", "Ru", "Ru", "Ru", "Ru", "Ru", "Ru", "Ru", "Ru", "Ru", "Ru", "Ru", "Ru", "Ru", "Ru", "Ru", "Ru", "Ru", "Ru", "Ru", "Ru", "Ru", "Ru", "Ru", "Ru", "Ru", "Ru", "Ru", "Ru", "Ru", "Ru", "Ru", "Ru", "Ru", "Ru", "Ru", "Ru", "Ru", "Ru", "Ru", "Ru", "Ru", "Ru", "Ru", "Ru", "Ru", "Ru", "Ru", "Ru", "Ru", "Ru", "Ru", "Ru", "Ru", "Ru", "Ru", "Ru", "Ru", "Ru", "Ru", "Ru", "Ru", "Ru", "Ru", "Ru", "Ru", "Ru", "Ru", "Ru", "Ru", "Ru", "Ru", "Ru", "Ru", "Ru", "Ru", "Ru", "Ru", "Ru", "Ru", "Ru", "Ru", "Ru", "Ru", "Ru", "Ru", "Ru", "Ru", "Ru", "Ru", "Ru", "Ru", "Ru", "Ru", "Ru", "Ru", "Ru", "Ru", "Ru", "Ru", "Ru", "Ru", "Ru", "Ru", "Ru", "Ru", "Ru", "Ru", "Ru", "Ru"], "cartesian_positions_angstrom": [[-2.72, 6.711, -16.068], [0.242, 2.345, -16.056], [-5.36, 6.511, -16.041], [-0.104, 6.906, -16.037], [5.166, 7.294, -16.019], [-4.23, 8.891, -16.008], [-6.508, 4.148, -16.023], [1.391, 4.733, -16.006], [7.792, 7.503, -16.012], [2.875, 2.558, -16.012], [-2.381, 2.151, -16.013], [-1.576, 9.082, -16.018], [-9.126, 3.939, -16.004], [-3.883, 4.326, -16.019], [-1.233, 4.524, -16.019], [2.542, 7.113, -15.945], [-5.036, 1.943, -15.953], [1.067, 9.272, -15.952], [4.048, 4.931, -15.908], [-4.081, 7.346, -14.006], [6.448, 8.18, -13.963], [-1.511, 7.555, -13.977], [-5.253, 5.003, -13.96], [1.478, 3.2, -13.969], [-7.884, 4.806, -13.948], [0.004, 5.386, -13.954], [-3.733, 2.839, -13.948], [-2.922, 9.758, -13.949], [0.353, 0.832, -13.931], [-2.626, 5.176, -13.957], [-0.354, 9.966, -13.938], [-1.132, 3.004, -13.936], [2.607, 5.564, -13.903], [3.795, 7.974, -13.764], [1.12, 7.737, -13.742], [-6.387, 2.638, -13.727], [5.349, 5.754, -13.693], [-6.765, 7.176, -13.678], [-6.521, 4.379, -11.945], [-0.391, 6.81, -11.947], [-2.482, 3.686, -11.95], [-1.709, 10.646, -11.933], [2.41, 4.076, -11.914], [5.364, 7.439, -11.92], [-5.077, 7.81, -11.909], [2.388, 8.6, -11.91], [-0.002, -0.024, -9.341], [0.013, 7.52, -9.345], [4.375, 7.582, -9.317], [-6.512, 3.763, -9.292], [-2.147, 3.792, -9.285], [2.202, 3.741, -9.23], [-4.377, 7.558, -9.236], [-8.703, 4.998, -8.436], [4.331, 5.085, -8.404], [-4.341, 5.039, -8.436], [-2.165, 8.754, -8.439], [-2.124, 1.275, -8.435], [0.026, 5.012, -8.423], [2.172, 8.786, -8.414], [-8.692, 5.018, -5.757], [4.346, 5.018, -5.757], [-4.346, 5.018, -5.757], [-2.173, 8.782, -5.757], [-2.173, 1.255, -5.757], [0.0, 5.018, -5.757], [2.173, 8.782, -5.757], [-6.519, 3.764, -4.877], [-4.346, 7.528, -4.877], [-2.173, 3.764, -4.877], [0.0, 7.528, -4.877], [0.0, 0.0, -4.877], [2.173, 3.764, -4.877], [4.346, 7.528, -4.877], [-6.519, 3.764, -2.212], [-4.346, 7.528, -2.212], [-2.173, 3.764, -2.212], [0.0, 7.528, -2.212], [0.0, 0.0, -2.212], [2.173, 3.764, -2.212], [4.346, 7.528, -2.212], [-8.692, 5.018, -1.332], [4.346, 5.018, -1.332], [-4.346, 5.018, -1.332], [-2.173, 8.782, -1.332], [-2.173, 1.255, -1.332], [0.0, 5.018, -1.332], [2.173, 8.782, -1.332], [-8.692, 5.018, 1.332], [4.346, 5.018, 1.332], [-4.346, 5.018, 1.332], [-2.173, 8.782, 1.332], [-2.173, 1.255, 1.332], [0.0, 5.018, 1.332], [2.173, 8.782, 1.332], [-6.519, 3.764, 2.212], [-4.346, 7.528, 2.212], [-2.173, 3.764, 2.212], [0.0, 7.528, 2.212], [0.0, 0.0, 2.212], [2.173, 3.764, 2.212], [4.346, 7.528, 2.212], [-6.519, 3.764, 4.877], [-4.346, 7.528, 4.877], [-2.173, 3.764, 4.877], [0.0, 7.528, 4.877], [0.0, 0.0, 4.877], [2.173, 3.764, 4.877], [4.346, 7.528, 4.877], [-8.692, 5.018, 5.757], [4.346, 5.018, 5.757], [-4.346, 5.018, 5.757], [-2.173, 8.782, 5.757], [-2.173, 1.255, 5.757], [0.0, 5.018, 5.757], [2.173, 8.782, 5.757], [-8.705, 5.02, 8.469], [4.286, 5.006, 8.428], [-4.256, 5.017, 8.449], [-2.113, 8.746, 8.415], [-2.159, 1.423, 8.394], [-0.101, 4.962, 8.352], [2.201, 8.75, 8.486], [-2.168, 3.814, 9.42], [8.628, 7.516, 9.259], [0.031, 7.437, 9.313], [4.448, 7.512, 9.283], [2.075, 3.766, 9.307], [-4.339, 7.602, 9.294], [-6.486, 3.775, 9.345], [1.092, 4.014, 11.848], [8.069, 7.474, 11.841], [-4.069, 8.272, 11.85], [5.006, 7.173, 11.852], [-0.121, 6.456, 11.87], [-6.307, 3.842, 11.963], [3.981, 4.468, 12.342], [-1.24, 8.895, 12.344], [-2.276, 2.215, 12.363], [-9.034, 5.119, 12.377], [-3.76, 5.477, 12.391], [2.458, 8.354, 12.39], [6.563, 7.916, 14.259], [5.413, 5.488, 14.299], [-2.795, 9.459, 14.315], [0.175, 5.104, 14.333], [-5.091, 4.703, 14.348], [-6.242, 2.34, 14.37], [-3.947, 7.063, 14.357], [-1.303, 7.306, 14.388], [-7.711, 4.509, 14.379], [3.915, 7.699, 14.363], [2.796, 5.278, 14.395], [0.528, 0.558, 14.371], [-0.993, 2.752, 14.402], [1.65, 2.907, 14.389], [1.316, 7.481, 14.39], [-2.449, 4.912, 14.387], [-6.582, 6.897, 14.418], [-3.598, 2.533, 14.424], [-0.185, 9.661, 14.439], [6.681, 6.37, 16.435], [-0.868, 1.206, 16.44], [4.061, 6.17, 16.434], [-5.312, 7.759, 16.441], [5.2, 8.532, 16.45], [-2.702, 7.953, 16.441], [2.91, 3.781, 16.479], [-1.569, 10.33, 16.457], [-2.35, 3.4, 16.482], [-0.057, 8.149, 16.483], [-1.2, 5.764, 16.466], [1.412, 5.97, 16.479], [0.288, 3.598, 16.478], [-3.831, 5.569, 16.482], [-4.989, 3.193, 16.487], [-6.46, 5.372, 16.482], [-7.607, 3.001, 16.489], [2.563, 8.346, 16.487], [-9.097, 5.174, 16.494], [2.797, 5.309, 18.624], [3.944, 7.684, 18.613], [5.423, 5.506, 18.613], [6.568, 7.879, 18.613], [-0.979, 2.732, 18.64], [-3.954, 7.093, 18.622], [-2.812, 9.464, 18.614], [0.505, 0.551, 18.613], [1.655, 2.928, 18.629], [-1.321, 7.287, 18.635], [-0.183, 9.666, 18.663], [-7.725, 4.518, 18.62], [-6.582, 6.89, 18.656], [0.167, 5.109, 18.621], [1.307, 7.484, 18.63], [-6.242, 2.337, 18.63], [-5.093, 4.713, 18.607], [-3.609, 2.527, 18.656], [-2.463, 4.913, 18.635], [4.055, 6.17, 20.792], [5.198, 8.541, 20.801], [6.685, 6.362, 20.793], [-0.859, 1.212, 20.802], [0.283, 3.595, 20.799], [-2.695, 7.95, 20.803], [-1.552, 10.331, 20.8], [-9.097, 5.175, 20.822], [2.912, 3.792, 20.82], [-0.062, 8.147, 20.811], [-7.61, 3.004, 20.793], [-6.467, 5.374, 20.81], [-5.324, 7.755, 20.796], [1.426, 5.972, 20.801], [2.57, 8.348, 20.815], [-4.982, 3.197, 20.812], [-3.836, 5.573, 20.808], [-2.348, 3.394, 20.802], [-1.203, 5.768, 20.808], [2.794, 5.309, 22.957], [3.936, 7.687, 22.945], [5.425, 5.503, 22.949], [6.569, 7.882, 22.936], [-0.977, 2.733, 22.958], [-3.955, 7.089, 22.944], [-2.806, 9.464, 22.938], [0.51, 0.554, 22.94], [1.656, 2.924, 22.956], [-1.324, 7.287, 22.951], [-0.177, 9.668, 22.969], [-7.727, 4.521, 22.969], [-6.588, 6.887, 22.966], [0.168, 5.107, 22.96], [1.31, 7.489, 22.945], [-6.239, 2.337, 22.958], [-5.099, 4.716, 22.94], [-3.612, 2.531, 22.957], [-2.469, 4.911, 22.956], [4.056, 6.169, 25.115], [5.194, 8.546, 25.122], [6.68, 6.357, 25.113], [-0.858, 1.217, 25.108], [0.287, 3.589, 25.108], [-2.696, 7.947, 25.118], [-1.549, 10.33, 25.117], [-9.09, 5.179, 25.175], [2.909, 3.786, 25.158], [-0.06, 8.15, 25.125], [-7.603, 3.001, 25.113], [-6.472, 5.373, 25.163], [-5.327, 7.751, 25.106], [1.424, 5.971, 25.117], [2.565, 8.361, 25.153], [-4.986, 3.196, 25.135], [-3.842, 5.571, 25.135], [-2.348, 3.394, 25.109], [-1.204, 5.769, 25.127]]}}], "notes_on_the_results": {"notes": ["in cells 1 and 2 the two interfaces together are rich in the semiconductor's anions, as the search could choose among a face's endings and add atoms; a real contact with fewer to draw on could have another barrier", "at electron barriers under 0.16 eV the Fermi level is inside r²SCAN's own conduction band, whose electrons may hold the barrier up", "the search could add or remove atoms at the chemical potentials given, as if from a reservoir, and the interface energy includes what that gained; had the two crystals been their only source, with pure elements left over, the same cells would give 1.94 J/m², or less if those elements reacted in turn", "the calculated gap is 0.2 to 0.4 eV narrower than the measured one"]}, "run_times": ["structure search with the learned potential PET-MAD, 3 runs (101 to 256 atoms): 349 to 1,322 s each on 16 vCPUs (AMD EPYC, Intel Xeon).", "r²SCAN relaxation in our DFT code, 2 runs (236 to 256 atoms): 358 to 416 s each on 60 vCPUs (Intel Xeon).", "r²SCAN single point in our DFT code (236 atoms): 3,628 s on 60 vCPUs (AMD EPYC).", "r²SCAN single point in our DFT code (256 atoms): 1,281 s on 60 vCPUs (Intel Xeon)."]}